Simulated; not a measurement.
{"formula": "TlCrS2", "space_group": "R3m", "property": "spontaneous polarisation and its reversal", "method": {"name": "r²SCAN, with a search for a non-polar structure from which the Berry phase could be followed, at 0 K", "program": "The DFT code, with our own scripts for that search", "known_error": "The error of these figures isn't known, since our tests against measurement counted no such run."}, "notes": ["References were sought only in the crystal's primitive cell. An antipolar order that needs a larger cell wasn't tried, and could lie far lower, even below the crystal.", "The values leave out spin–orbit coupling.", "The remaining notes are on the crystal's structure and ground state.", "r²SCAN can choose the wrong magnetic order, or give one to a crystal that really has none."], "caution": "The crystal's structure or ground state is in some doubt; see the notes after the results.", "values": {"spontaneous_polarisation_μC_per_cm2": null, "switching_barrier_upper_bound_meV_per_atom": null, "polar_well_depth_upper_bound_meV_per_atom": null, "ideal_switching_field_upper_bound_MV_per_cm": null}, "structure": {"cell": {"a": 3.598, "c": 22.183}, "sites": [["Tl", "3a", 0, 0, 0], ["Cr", "3a", 0, 0, 0.167], ["S", "3a", 0, 0, 0.5575], ["S", "3a", 0, 0, 0.7757]], "relaxed_in": "r²SCAN", "starting_structure": "a measured one from the Crystallography Open Database"}, "ground_state": {"method": "r²SCAN", "program": "dft", "energy_above_hull_meV_per_atom": 10, "magnetic_order": "ferromagnetic", "kind_of_order_is_decided_in_this_method": false}, "notes_on_the_results": {"notes": ["No polarisation or barrier is given. The reference is a non-polar structure halfway to the reversed crystal, but it came out with no gap, or one under 0.15 eV, which in a magnet may be a failing of the calculation. Each atom is taken straight to a nearby place of its kind in the reversed copy, so routes on which a group turns far, and most on which layers slide, aren't tried.", "Relaxed with its symmetry held, the reference has space group P-3m1, and came out 3.2 meV per atom above the crystal.", "With its own axes and origin, it has a = 3.596 Å and c = 7.454 Å, with Tl at 1a (0, 0, 0), Cr at 1b (0, 0, 0.5) and S at 2d (1/3, 2/3, 0.3288).", "This reference did relax, but we give no depth for the polar well where a calculation on its route failed or is in doubt.", "The remaining notes are on the crystal's structure and ground state.", "The magnetic order is undecided, since the lowest states are too close to rank with confidence.", "The gap depends on the order: in r²SCAN and on the same k-points, another state, with opposed spins and no net moment, has a gap that is 0.21 eV wider.", "Calculated moments can open a gap as narrow as this crystal's in one that is really a metal, as r²SCAN's do in TaSe₂, though a real gap may also be wider."]}, "run_times": {"this_property": ["r²SCAN relaxation, 3 runs (4 atoms, spin-polarised): from 11 s (432 k-points, 5 steps) to 35 s (2,688 k-points, 4 steps) on 16 vCPUs (AMD EPYC), summing to 59 s."]}}